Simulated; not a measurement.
{"formula": "Mg4Ag2Au3", "space_group": "C2/m", "property": "optical response and colour of a metal", "method": {"name": "r²SCAN", "program": "dft", "known_error": "In our tests on 21 metals, its reflectance near 633 nm missed the measured one by 4 percentage points in the median, but by 19 to 28 in copper, TiN and AuAl₂, and in an earlier test by 38 in VN."}, "notes": ["The spectrum is that of independent particles, without local fields or spin–orbit coupling. The free electrons' damping isn't calculated, but taken as 0.1 eV. The transitions between bands are smeared by 0.1 eV, and their lifetimes, which would smooth peaks and dips, are left out.", "A reflectance is a flat surface's at normal incidence, and the colour is that of its mirror reflection in daylight. They and ε are means over polarisations. The film is free-standing and has that mean ε, and the sunlight is AM1.5G. The sphere is far smaller than the wavelength, and a value for a range is a mean over photon energy.", "r²SCAN puts the filled d bands of Ag and Au too high, so any transitions from them begin too low, in a true metal by some tenths of an eV.", "The lowest plasmon is taken as the first energy at which ε₁ rises through zero with an ε₂ under 2, or under 5 if that zero is sharp. The strongest peak of energy loss can lie far higher."], "values": {"unscreened_plasma_energy_of_free_electrons_eV": 7.57, "least_unscreened_plasma_energy_over_polarisations_eV": 7.28, "polarisation_of_plasmon_and_onset": "none, as they are those of the mean ε", "lowest_plasmon_eV": 7.57, "interband_onset_eV": null, "reflectance_percent": {"450 nm": 74, "550 nm": 71, "633 nm": 75, "650 nm": 77}, "permittivity_at_633_nm": {"ε1": -14, "ε2": 11}, "interband_ε2": {"0.5 eV": 80, "0.75 eV": 40, "1 eV": 32, "1.25 eV": 19, "1.5 eV": 11, "2 eV": 10, "3 eV": 5.1, "5 eV": 3.5}, "plasmonic_quality_−ε1/ε2_at_633_nm": 1.3, "colour_CIELAB": {"L*": 88, "a*": 2, "b*": -2, "C*": 3}, "sunlight_absorbed_by_an_opaque_piece_percent": 18, "daylight_through_a_10_nm_film_percent": 29, "width_of_hyperbolic_range_eV": 0.0, "absorption_of_a_small_sphere_in_water_um2_per_um3": {"400 to 700 nm": 16, "700 to 1350 nm": 2.0}, "mean_interband_ε2_from_800_to_2500_nm": 32}, "structure": {"cell": {"a": 8.042, "b": 4.575, "c": 8.603, "beta": 91.23}, "sites": [["Mg", "4i", 0.0034, 0, 0.3283], ["Mg", "4i", 0.3346, 0, 0.1049], ["Ag", "4i", 0.3304, 0, 0.7692], ["Au", "2a", 0, 0, 0], ["Au", "4i", 0.3351, 0, 0.427]], "relaxed_in": "r²SCAN", "starting_structure": "a calculated one from the Alexandria database"}, "ground_state": {"method": "r²SCAN", "program": "dft", "energy_above_hull_meV_per_atom": 54, "magnetic_order": "none"}, "notes_on_the_results": {"notes": ["The free electrons' plasma energy is 7.57 eV (7.7 nearly perpendicular to the bc plane, 7.7 along b and 7.3 at 7° from c). With the transitions between bands, the lowest plasmon lies at 7.57 eV, where the mean ε₁ rises through zero and ε₂, with the free electrons' part, is 1.9.", "Up to 8 eV, the mean ε₂ of the transitions between bands has a local peak of 12 at 2.2 eV. It is already over 1 at 0.3 eV, the lowest energy that is looked at, so no onset is given. A clear window, in which it stays under 1 just above the plasmon, is looked for only where the plasmon lies under 5 eV.", "At 633 nm, by axis, ε is −17 + 9.3i perpendicular to the bc plane, −16 + 9.8i along b and −9.9 + 13i along c. Depending on the polarisation, the reflectance runs from 66 to 80%, a contrast of 15 points by the unrounded values.", "The absorption of a small sphere of it in water has no strong, clear peak between 0.5 and 5 eV, but rises to 120 μm² per μm³ by 5 eV. The sphere's plasmon needs ε₁ near −3.5 and a small ε₂.", "From 7.52 eV to 7.71 eV, ε₁ is negative for one polarisation and positive for another. But to count as hyperbolic it has to be larger in size than ε₂ in both, and no such range is 0.05 eV wide. Within that stretch it comes nearest at 7.60 eV, where ε is −0.06 + 1.8i at 3° from c and 0.07 + 1.9i along b."]}, "run_times": {"this_property": ["r²SCAN single point with independent-particle optics (9 atoms, 384 k-points, 192-point k-mesh for the optics, 117 bands, k·p interpolation between the k-points): 99 s on 4 vCPUs (AMD EPYC)."]}}